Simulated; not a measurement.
{"formula": "V2Rh", "space_group": "C2/m", "property": "Bader charges", "method": {"name": "r²SCAN, with Bader's analysis of the density", "program": "our DFT code", "known_error": "In our tests on over 100 crystals, our DFT code's and VASP's mean charges of an element differed by 0.01 e in the median, and by about 0.3 e at most, in perchlorates, where our DFT code's match a calculation with all the electrons."}, "notes": ["Sites are numbered by element in the order of the structure's list, and are given only where an element's atoms differ by 0.05 e or more.", "A Bader charge is not an oxidation state: in a salt it's usually smaller, and in an alloy it also counts how the atoms share the space.", "Our own script averages the atoms' charges, and gives any maximum of the density on a bond between two like atoms of a non-metal or metalloid to those atoms.", "Electrons between the atoms, as in an electride, count as an atom's unless the density has a maximum there."], "caution": "The crystal's structure or ground state is in some doubt; see the notes after the results.", "structure": {"cell": {"a": 9.579, "b": 2.997, "c": 6, "beta": 109.24}, "sites": [["V", "2a", 0, 0, 0], ["V", "2c", 0, 0, 0.5], ["V", "4i", 0.3346, 0, 0.174], ["Rh", "4i", 0.3439, 0, 0.6902]], "relaxed_in": "r²SCAN", "starting_structure": "a calculated one from the Alexandria database"}, "values": {"mean_charges_e": {"V": 0.65, "Rh": -1.3}, "charges_of_unlike_sites_e": {"V1": 0.76, "V2": 0.69, "V3": 0.58}, "mean_basin_volumes_Å3": {"V": 11.1, "Rh": 18.4}}, "ground_state": {"method": "r²SCAN", "program": "our DFT code", "energy_above_hull_meV_per_atom": 87, "magnetic_order": "antiferromagnetic"}, "notes_on_the_results": {"notes": ["The remaining notes are on the crystal's structure and ground state.", "DFT often gives a metal weak moments that the real one lacks, so this one's may not be real."]}, "run_times": {"this_property": ["Our DFT code, r²SCAN single point with Bader charges (12 atoms, 576 k-points, spin-polarised): 4.6 min on 16 vCPUs (Intel Xeon)."]}}